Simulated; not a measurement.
{"formula": "TiNb2Bi", "space_group": "Cmcm", "property": "electric field gradients and quadrupole couplings", "method": {"name": "r²SCAN", "program": "dft", "known_error": "In our tests on 74 crystals, none a known magnet or with a U, 83 quadrupole couplings lay typically 10% from the measured ones, but small ones can be far off, and in four salts with nearly degenerate d orbitals Fe's Mössbauer splittings were mostly 1.6 to 3 times too large."}, "notes": ["The gradients are for atoms at rest. Vzz is the tensor's principal value of largest size. A coupling is the size of eQVzz/h, for the isotope's tabulated quadrupole moment Q (Stone, IAEA, INDC(NDS)-0833, 2021, and for Bi arXiv:2503.19488). A site's number counts its element's sites in the structure's order. The gradients are calculated with harder PAW data than usual, which can change the gradients at elements other than Bi by about a tenth.", "Spin–orbit coupling is left out, which can move the gradients at and beside Bi. In our tests it moved some heavy elements' by next to nothing, and Bi's in Bi₂Se₃ by over half.", "The gradients are those of the magnetic state, whose order, uneven filling of the orbitals or slight distortion can give a site a gradient or an asymmetry that the structure's symmetry forbids. Where it makes a site's atoms differ, the largest is given. An NQR line leaves out the hyperfine field of that order, which would split it."], "caution": "Some of these results are doubtful; see the notes after them.", "values": {"sites": {"Ti": {"Vzz_1e21_V_per_m2": 1.12, "asymmetry": 0.54, "isotope": "49Ti", "quadrupole_coupling_size_MHz": 6.69, "highest_NQR_line_MHz": 1.39}, "Nb1": {"Vzz_1e21_V_per_m2": -5.91, "asymmetry": 0.15, "isotope": "93Nb", "quadrupole_coupling_size_MHz": 45.7, "highest_NQR_line_MHz": 7.61}, "Nb2": {"Vzz_1e21_V_per_m2": -7.33, "asymmetry": 0.26, "isotope": "93Nb", "quadrupole_coupling_size_MHz": 56.7, "highest_NQR_line_MHz": 9.4}, "Bi": {"Vzz_1e21_V_per_m2": 7.78, "asymmetry": 0.82, "Vzz_axis": "at 52° to its shortest bond (to Ti)", "isotope": "209Bi", "quadrupole_coupling_size_MHz": 79.4, "highest_NQR_line_MHz": 12.5}}}, "structure": {"cell": {"a": 3.604, "b": 19.33, "c": 4.608}, "sites": [["Ti", "4c", 0, 0.1749, 0.25], ["Nb", "4c", 0, 0.563, 0.25], ["Nb", "4c", 0, 0.9479, 0.25], ["Bi", "4c", 0, 0.3267, 0.25]], "relaxed_in": "r²SCAN", "starting_structure": "a calculated one from the Alexandria database"}, "ground_state": {"method": "r²SCAN", "program": "dft", "energy_above_hull_meV_per_atom": 19, "magnetic_order": "antiferromagnetic"}, "notes_on_the_results": {"notes": ["By Löwdin's projections, Bi's p orbital along the axis of Vzz holds 1.20 electrons, and the two across it 1.28 each on average. These counts move charge from anions to cations, so they compare only between sites with like neighbours, and to about 0.03 electron. In our tests an imbalance of under 0.2 electron followed the gradient poorly.", "At Ti, Nb1 and Nb2, a coarser mesh of k-points may change the gradient by up to a quarter, or by 0.04 × 10²¹ V/m² where it is small.", "Where the asymmetry is near 1, Vzz's sign and axis say little.", "The remaining notes are on the crystal's structure and ground state.", "Only some starts reach its moments, and DFT often gives such a metal moments that the real one lacks, so this one's may not be real.", "In its magnetic order, a distortion strains the crystal by up to 0.3% and shifts atoms by up to 0.03 Å, which is averaged out in the structure that is given."]}, "run_times": {"this_property": ["r²SCAN single point with electric field gradients, 2 runs (16 atoms, spin-polarised, 800 eV cutoff): 2.7 min (280 k-points) and 5.8 min (600 k-points) on 16 vCPUs (AMD EPYC).", "r²SCAN single point (16 atoms, 280 k-points, spin-polarised): 65 s on 16 vCPUs (AMD EPYC).", "Together these used 2.6 vCPU-hours."]}}